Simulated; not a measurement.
{"formula": "TlTiO(PO4)", "space_group": "Pna2_1", "property": "the electronic and static permittivities, Born charges and optical vibrations at Γ", "method": {"name": "the dielectric response, starting from the crystal as relaxed in B3LYP", "program": "our DFT code", "run_in": "B3LYP", "as_run": ["Our DFT code calculated the response to a field and the vibrations at Γ by perturbation theory in B3LYP, for the relaxed crystal. The force constants come from a coarser k-mesh than usual, and are corrected by the change that r²SCAN shows between the two."], "by_quantity": ["birefringence: B3LYP, of the electrons alone, at long wavelengths; in size", "refractive index: B3LYP, of the electrons alone, at long wavelengths"], "in_general": "Perturbation theory gives the electronic permittivity and, except in most magnets, the Born charges. Where it can't take the ground state's functional, another stands in. Harmonic vibrations give the ions' part. Against measurements, r²SCAN's electronic permittivity was typically 5% off (HSE06's 2%), at worst 31% high or 66% low, and the top frequency 3%. Across 120 crystals, r²SCAN's static permittivity was typically 4% off below 20, and 21% above. Our DFT code gives the electrons' response and force constants. A repeat uses VASP. Our own scripts take slopes where runs give only forces or Berry phases, impose symmetry and sum rules, find the modes, and apply Gonze and Lee's formulas."}, "notes": ["Our DFT code calculated the response to a field and the vibrations at Γ by perturbation theory in B3LYP, for the relaxed crystal. The force constants come from a coarser k-mesh than usual, and are corrected by the change that r²SCAN shows between the two."], "structure": {"cell": {"a": 13.109, "b": 6.57, "c": 10.654}, "sites": [["Tl", "4a", 0.1011, 0.1974, 0], ["Tl", "4a", 0.1151, 0.7912, 0.2452], ["Ti", "4a", 0.1304, 0.4996, 0.5796], ["Ti", "4a", 0.2462, 0.767, 0.8293], ["P", "4a", 0.0007, 0.338, 0.3214], ["P", "4a", 0.1809, 0.0042, 0.5699], ["O", "4a", 0.0151, 0.5388, 0.6984], ["O", "4a", 0.0153, 0.4836, 0.432], ["O", "4a", 0.0946, 0.797, 0.843], ["O", "4a", 0.098, 0.2089, 0.3022], ["O", "4a", 0.1158, 0.1941, 0.5969], ["O", "4a", 0.1164, 0.8147, 0.5403], ["O", "4a", 0.2227, 0.4585, 0.4402], ["O", "4a", 0.2221, 0.5488, 0.6933], ["O", "4a", 0.2501, 0.4604, 0.1844], ["O", "4a", 0.2488, 0.5467, 0.9556]], "relaxed_in": "B3LYP", "starting_structure": "a measured one from the Crystallography Open Database"}, "values": {"electronic_permittivity": 3.78, "static_permittivity": 21.5, "refractive_index": 1.945, "birefringence": 0.047, "lowest_optical_vibration_at_Γ_in_cm⁻¹": 24, "highest_vibration_at_Γ_without_the_longitudinal_shift_in_cm⁻¹": 1096, "highest_vibration_at_Γ_with_the_longitudinal_shift_in_cm⁻¹": 1106}, "notes_on_the_results": {"notes": ["Electronic permittivity ε∞, with the ions held: 3.70 along a, 3.77 along b and 3.88 along c, with a mean of 3.78. Well below the gap and above the vibrations, the mean gives a refractive index of 1.945, and the birefringence is 0.047.", "Born charges in e, as means over directions, with their range over an element's sites: Tl +1.78, Ti +5.48 to +5.76, P +4.23 to +4.34, O −2.77 to −2.09.", "Static permittivity, with the ions free and the cell held: 17.8 along a, 19.4 along b and 27.3 along c, with a mean of 21.5. Of the 17.7 that the ions add to the mean, 1.45 comes from the vibration at 71 cm⁻¹ (kinetic energy 52% Tl, 26% O and 12% Ti). The lowest vibration that adds 0.1 or more is at 28 cm⁻¹ (86% Tl), and adds 1.27. The polar vibrations' mean frequency, weighted by what each adds and taken over inverse squares, is 68 cm⁻¹.", "Optical vibrations at Γ, without the longitudinal shift, run from 24 to 1096 cm⁻¹, and number 189. The lowest one's kinetic energy is 98% Tl, and the highest one's 64% O and 35% P. With the field that a long polar wave brings, the highest frequency in any direction is 1106 cm⁻¹."]}, "run_times": {"this_calculation": ["Our DFT code, B3LYP DFPT Γ-point phonons with their ground state (64 atoms, 4 k-points): 2.6 h on 32 vCPUs (AMD EPYC).", "Our DFT code, r²SCAN DFPT Γ-point phonons with their ground state, 2 runs (64 atoms): 6.8 min (4 k-points) and 16 min (12 k-points) on 16 vCPUs.", "Our DFT code, B3LYP single point (64 atoms, 4 k-points): 91 s on 16 vCPUs (Intel Xeon).", "Our DFT code, B3LYP DFPT permittivity and Born charges with their ground state (64 atoms, 4 k-points): 11 min on 32 vCPUs (AMD EPYC).", "Together these used 94 vCPU-hours."]}}